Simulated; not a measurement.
{"formula": "CuBSe2", "space_group": "I-42d", "property": "point defect", "of": {"defect": "N on Se's site"}, "method": {"name": "r²SCAN supercell at one k-point, searched from several starting structures in PBEsol, corrected for its size, and set against HSE06's band edges", "program": "VASP 6.6.1, with our DFT code for the band edges and the permittivity, and pydefect 0.10.1 for the correction", "known_error": "Twenty-four acceptors' levels were 0.26 eV from measured ones on average, and mostly too deep; formation energies were 0.5 eV off for Schottky and Frenkel pairs, nearly all in halides, and a like calculation of neutral oxygen vacancies was 0.8 eV off."}, "notes": ["Charges from +1 to −1 were calculated, in a supercell of 48 atoms whose images lie 9.7 Å apart. There, at one mean-value k-point, away from Γ, VASP relaxed seven defect structures with PBEsol, and then, with r²SCAN, the best at each charge that the defect held. A relaxation stops, often at its first step in the second functional, once it is predicted to gain under 4 meV more in the first or 8 meV in the second, and that gain is counted. One that runs out of steps may have up to 50 meV left. The size correction (after Kumagai and Oba) uses a static permittivity of 9.9.", "N₂ is taken as no richer than at 1000 K and 1 bar, and all else is at 0 K.", "Only the nearest neighbours are listed, so longer bonds may be left out.", "The remaining notes are on the crystal's structure and ground state.", "r²SCAN puts Cu's and Ag's filled d levels too high, so such a compound's gap is typically 0.6 to 1.1 eV too narrow, and can close."], "caution": "Some of these results are doubtful; see the notes after them.", "structure": {"cell": {"a": 5.287, "c": 9.67}, "sites": [["Cu", "4a", 0, 0, 0], ["B", "4b", 0, 0, 0.5], ["Se", "8d", 0.2963, 0.25, 0.125]], "relaxed_in": "r²SCAN", "starting_structure": "a calculated one from the Materials Project"}, "values": {"host_band_gap_eV": 2.39, "stable_charges": [0, -1], "transition_levels": [{"charges": "0/-1", "above_valence_band_eV": 0.07, "below_conduction_band_eV": 2.33, "kind": "shallow acceptor"}], "formation_energy_with_fermi_level_at_valence_band_top_eV": {"0": 3.19, "-1": 3.25}, "formation_energy_with_fermi_level_in_mid_gap_eV": 2.06, "growth_for_these_energies": {"favours_the_defect": "most", "chemical_potentials_from_elements_at_0_K_eV": {"N": -2.39, "Se": -0.11}, "in_equilibrium_with": ["the phases into which the crystal would decompose, in its place", "solid Cu₃BSe₄ from Alexandria", "solid BN from the Materials Project"]}}, "ground_state": {"method": "r²SCAN", "program": "our DFT code", "energy_above_hull_meV_per_atom": 42, "magnetic_order": "none"}, "notes_on_the_results": {"notes": ["Aligned by the mean electrostatic potential, HSE06's valence-band top lies 0.58 eV below r²SCAN's, and its conduction-band bottom 0.10 eV above r²SCAN's, whose gap is 1.72 eV with the supercell's settings. Unless it is said below, a deep level stays put while those edges move, so its depth changes by that edge's shift.", "The level (0/−1) is shallow: no deeper state of its hole was found by a search that began in PBEsol, and a hydrogen-like model with a calculated band mass of 0.47 free-electron masses binds it by roughly 0.065 eV. No positive state was found to be stable in the gap (though the crossing (+1/−1) lies only 0.36 eV inside the valence band).", "At a charge of −1, it has 2 B at 1.47 Å and 2 Cu at 2.08 Å, where Se had 2 B at 2.09 Å and 2 Cu at 2.38 Å, and lies 0.3 Å off the site.", "At a charge of +1 it or the atoms near it can rearrange, but the best such structure that was found misses being stable by 0.79 eV where it comes nearest: it has 1 B at 1.39 Å and 2 Cu at 1.85 to 1.88 Å, where Se had 2 B at 2.09 Å and 2 Cu at 2.38 Å, and lies 0.7 Å off the site, and one Cu atom has moved 0.7 Å towards the defect's site.", "These energies put the crystal 42 meV per atom above its competing phases of other formulas, so it is taken as level with them, which narrows the chemical potentials' range or fixes them.", "These numbers aren't settled, and are only for information. With the Fermi level at the valence-band top, the formation energy came out at 3.98 eV at a charge of +1."]}, "run_times": {"this_property": ["Our DFT code, r²SCAN single point (8 atoms, 75 k-points): 4 s on 4 vCPUs (AMD EPYC).", "Our DFT code, HSE06 single point with band energies (8 atoms, 75 k-points, bands at 2 k-points): 17 s on 16 vCPUs (AMD EPYC).", "Our DFT code, r²SCAN single point with band energies (8 atoms, 147 k-points, bands at 4 k-points): 13 s on 4 vCPUs (AMD EPYC).", "Our DFT code, r²SCAN DFPT Γ-point phonons, permittivity and Born charges with their ground state (8 atoms, 5×5×5 k-mesh, 5×5×5 k-mesh for the density and further k-points of its own for the field's response): 31 s on 16 vCPUs (Intel Xeon).", "pydefect, finite-size charge corrections, 6 runs: 2 s each on 4 vCPUs (Intel Xeon), summing to 12 s.", "Its runs, timed or not, include those on the perfect crystal, and any on an element, but not those behind its hull of competing phases."]}}